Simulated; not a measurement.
{"formula": "PbVO3Cl", "space_group": "Pnma", "property": "relaxed structure and ground state", "method": {"name": "PBE0", "program": "dft", "in_general": "The crystal is relaxed with density functional theory in a plane-wave PAW code, using PBE0, a hybrid functional with a quarter of exact exchange, with spin. DFT starts from a learned potential's guess (PET-MAD or PET-OMat) where that lies near the starting structure, and from the starting structure too where the guess goes far. A few collinear magnetic orders are tried wherever a moment survives, and the relaxation keeps the starting symmetry unless such an order lowers it. All this is at 0 K, for perfectly ordered crystals, without zero-point energy, spin–orbit coupling, a Hubbard U or long-range dispersion forces. Here r²SCAN relaxes each crystal first and searches its magnetic orders. PBE0 then relaxes it again on a coarser k-mesh, and its energy is corrected to the usual mesh by the change that r²SCAN shows between the two. In HSE06, where we tested it, that leaves an error of about 2 meV per atom in an insulator, and up to 20 in a metal. Where both functionals give a crystal no moments and a gap of over 0.15 eV, and r²SCAN shows that the coarser mesh displaces its structure, that is corrected in the same way.", "caveats": ["Here k is in the reciprocal axes of the conventional cell. PBE0 is meant for wide gaps. In our tests, those that it put under 5 eV were 0.5 eV too wide on average, though ZnO's and AgCl's were a little too narrow.", "Spin–orbit coupling, which is left out, may narrow this gap. In our tests on 186 insulators with lead, pooled over methods from PBE and r²SCAN to hybrids and G₀W₀, it took 0.3 eV off the gap in the median, and up to 1.4."]}, "values": {"volume_Å3_per_atom": 17.03, "density_g_per_cm3": 5.55, "band_gap_eV": 4.19, "least_direct_gap_eV": 4.29, "magnetic_order": "none"}, "structure": {"cell": {"a": 10.481, "b": 5.261, "c": 7.412}, "sites": [["Pb", "4c", 0.1539, 0.25, 0.1262], ["V", "4c", 0.0274, 0.25, 0.5665], ["O", "4c", 0.1352, 0.25, 0.7154], ["O", "8d", 0.0802, 0.0094, 0.3858], ["Cl", "4c", 0.3955, 0.25, 0.4498]], "relaxed_in": "PBE0", "starting_structure": "a measured one from the Crystallography Open Database", "before_relaxation": {"space_group": "Pnma", "cell": {"a": 10.022, "b": 5.287, "c": 7.171}, "sites": [["Pb", "4c", 0.1701, 0.25, 0.1154], ["V", "4c", 0.0274, 0.25, 0.5681], ["O", "4c", 0.1401, 0.25, 0.7284], ["O", "8d", 0.0892, 0.0084, 0.3867], ["Cl", "4c", 0.3951, 0.25, 0.447]]}}, "measured": ["Measured at 153 K: a = 10.022 Å, b = 5.287 Å and c = 7.171 Å (Sahin and Emirdag-Eanes, Zeitschrift für Kristallographie - New Crystal Structures 222, 159, 2007; COD 8102966). The relaxed volume is 7.6% larger. In the measured cell, the relaxed fractional coordinates put every atom within 0.18 Å of its measured place."], "notes_on_the_results": {"notes": ["Relaxed PbVO₃Cl: space group Pnma, 24 atoms in the primitive cell, 17.03 Å³ per atom, 5.55 g/cm³", "Neighbours: Pb has 2 O at 2.43 Å (63° apart) and 3 Cl (1 at 2.77 and 2 at 2.98 Å) [1 more O at 3.05 Å]. V has 5 O (1 at 1.58, 2 at 1.81 and 2 at 1.92 Å) [VO₅ square pyramid]. O1 has 1 V at 1.58 Å. O2 has 2 V at 1.81 and 1.92 Å (100° apart) and 1 Pb at 2.43 Å. Cl has 3 Pb (1 at 2.77 and 2 at 2.98 Å). The shortest V–V distance is 2.87 Å and Pb–V 3.52 Å.", "The strongest bonds, judged by their lengths, form layers, and the shortest contact between those is O–Cl at 3.36 Å.", "DFT ends in this structure both from the starting structure and from a learned potential's guess. Those two relaxations were in r²SCAN, from whose result PBE0 went on.", "Formation energy: −1.959 eV per atom, from fcc Pb (space group Fm-3m), bcc V (space group Im-3m), O₂ molecules and Cl₂ molecules.", "Magnetism: no moments.", "r²SCAN had relaxed the crystal to 16.10 Å³ per atom.", "Band gap (PBE0): 4.19 eV, indirect, from Γ to the zone-boundary point k = (0.5, 0, 0.5). The least direct gap is 4.29 eV, at Γ. Spin–orbit coupling, which is left out, may narrow this gap. In our tests on 186 insulators with lead, pooled over methods from PBE and r²SCAN to hybrids and G₀W₀, it took 0.3 eV off the gap in the median, and up to 1.4. On this structure r²SCAN's gap is 2.56 eV, and its least direct gap is 2.63 eV. Here k is in the reciprocal axes of the conventional cell. PBE0 is meant for wide gaps. In our tests, those that it put under 5 eV were 0.5 eV too wide on average, though ZnO's and AgCl's were a little too narrow."]}, "run_times": {"this_calculation": ["The learned potential PET-OMat, first guess at the structure, which DFT may not use (24 atoms): 11 s on 4 vCPUs (AMD EPYC).", "r²SCAN single point, 3 runs (24 atoms): from 16 s (18 k-points) to 20 s (36 k-points, spin-polarised) on 4 vCPUs, summing to 56 s.", "r²SCAN single point (24 atoms, 96 k-points): 7 s on 16 vCPUs (AMD EPYC).", "r²SCAN relaxation, 2 runs (24 atoms): 12 s (108 k-points, 2 steps) and 34 s (36 k-points, 9 steps) on 16 vCPUs.", "r²SCAN relaxation, 2 runs (24 atoms, 16 k-points): 11 s (3 steps) and 15 s (5 steps) on 4 vCPUs (AMD EPYC).", "PBE0 relaxation (24 atoms, 18 k-points, 8 steps): 95 s on 16 vCPUs (AMD EPYC).", "r²SCAN single point with band energies, 2 runs (24 atoms, 45 k-points): 6 s (bands at 30 k-points) and 8 s (bands at 53 k-points) on 16 vCPUs (AMD EPYC).", "r²SCAN single point with band energies (24 atoms, 45 k-points, bands at 7 k-points): 12 s on 4 vCPUs (AMD EPYC).", "PBE0 single point with band energies (24 atoms, 45 k-points, bands at 4 k-points): 82 s on 16 vCPUs (Intel Xeon).", "Together these used 72 vCPU-minutes."]}}